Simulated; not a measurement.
{"formula": "Rb2Zn3(SeO3)4", "space_group": "P2_1/c", "property": "relaxed structure and ground state", "method": {"name": "optB86b-vdW", "program": "VASP 6.6.1", "in_general": "The crystal is relaxed with density functional theory in VASP, a plane-wave PAW code, using optB86b-vdW, a nonlocal van der Waals functional, with spin. DFT starts from a learned potential's guess (PET-MAD or PET-OMat) where that lies near the starting structure, and from the starting structure too where the guess goes far. A few collinear magnetic orders are tried wherever a moment survives, and the relaxation keeps the starting symmetry unless such an order lowers it. All this is at 0 K, for perfectly ordered crystals, without zero-point energy, spin–orbit coupling or a Hubbard U. VASP gives the energies, forces and stresses, and our own optimiser moves the atoms and the cell, with the stress corrected for the finite cutoff."}, "structure": {"cell": {"a": 14.263, "b": 6.968, "c": 14.623, "beta": 93.71}, "sites": [["Rb", "4e", -0.0034, 0.1357, 0.3358], ["Rb", "4e", 0.4948, 0.6641, 0.1708], ["Zn", "4e", 0.1111, 0.1621, 0.077], ["Zn", "4e", 0.2584, 0.1011, 0.7729], ["Zn", "4e", 0.3871, 0.1355, 0.0775], ["Se", "4e", 0.1149, 0.6298, 0.4064], ["Se", "4e", 0.2466, 0.5493, 0.7269], ["Se", "4e", 0.2575, -0.0127, 0.5527], ["Se", "4e", 0.3828, 0.6755, 0.4071], ["O", "4e", 0.0081, 0.7252, 0.3662], ["O", "4e", 0.0823, 0.0892, 0.9477], ["O", "4e", 0.1453, 0.0674, 0.5687], ["O", "4e", 0.1551, 0.5727, 0.3012], ["O", "4e", 0.1804, 0.564, 0.6233], ["O", "4e", 0.1958, 0.1504, 0.2745], ["O", "4e", 0.3113, 0.1828, 0.5054], ["O", "4e", 0.3086, 0.5174, 0.1632], ["O", "4e", 0.354, 0.0426, 0.1999], ["O", "4e", 0.3731, 0.0454, 0.8537], ["O", "4e", 0.4048, 0.6172, 0.5207], ["O", "4e", 0.4913, 0.7564, 0.3775]], "relaxed_in": "optB86b-vdW", "starting_structure": "a measured one from the Crystallography Open Database", "before_relaxation": {"space_group": "P2_1/c", "cell": {"a": 14.063, "b": 7.103, "c": 14.608, "beta": 94.31}, "sites": [["Rb", "4e", 0.0001, 0.1315, 0.339], ["Rb", "4e", 0.4964, 0.6597, 0.1673], ["Zn", "4e", 0.1052, 0.1591, 0.0758], ["Zn", "4e", 0.2582, 0.101, 0.7702], ["Zn", "4e", 0.3867, 0.1257, 0.0782], ["Se", "4e", 0.1187, 0.6181, 0.4045], ["Se", "4e", 0.2446, 0.5437, 0.7274], ["Se", "4e", 0.2556, 0.0068, 0.552], ["Se", "4e", 0.383, 0.6713, 0.4061], ["O", "4e", 0.016, 0.7262, 0.3717], ["O", "4e", 0.0794, 0.0836, 0.9475], ["O", "4e", 0.145, 0.0764, 0.5702], ["O", "4e", 0.1504, 0.5539, 0.3008], ["O", "4e", 0.1774, 0.5582, 0.6274], ["O", "4e", 0.2006, 0.15, 0.2735], ["O", "4e", 0.3058, 0.1983, 0.5095], ["O", "4e", 0.308, 0.5044, 0.1594], ["O", "4e", 0.3518, 0.0324, 0.1998], ["O", "4e", 0.3717, 0.0399, 0.8534], ["O", "4e", 0.4045, 0.6162, 0.5178], ["O", "4e", 0.4908, 0.7456, 0.3788]]}}, "values": {"volume_Å3_per_atom": 17.27, "density_g_per_cm3": 4.01, "formation_energy_eV_per_atom": -1.303, "band_gap_eV": 4.06, "least_direct_gap_eV": 4.07, "magnetic_order": "none"}, "measured": ["The calculation began from the structure of COD 1560652 (Lü et al., Journal of Solid State Chemistry, 2016, doi:10.1016/j.jssc.2016.09.031)."], "notes_on_the_results": {"notes": ["Relaxed Rb₂Zn₃(SeO₃)₄: space group P2_1/c, 84 atoms in the primitive cell, 17.27 Å³ per atom, 4.01 g/cm³", "Neighbours: Rb1 and Rb2 have 7 O at 2.75 to 3.36 Å [more O from 3.59 Å]. Zn1, Zn2 and Zn3 have 4 O at 1.93 to 2.00 Å [ZnO₄, with angles of 92 to 133°]. Se1, Se2, Se3 and Se4 have 3 O at 1.72 to 1.74 Å [SeO₃ trigonal pyramid]. O1 and O12 have 1 Se at 1.73 Å, 1 Zn at 1.99 to 2.00 Å (Se–O–Zn 122 to 124°) and 2 Rb at 2.90 to 3.09 Å. O2, O3, O4, O6, O8, O10 and O11 have 1 Se at 1.72 to 1.74 Å, 1 Zn at 1.95 to 1.99 Å (Se–O–Zn 119 to 129°) and 1 Rb at 2.75 to 3.04 Å. O5 has 1 Se at 1.73 Å, 1 Zn at 1.96 Å (Se–O–Zn 119°) and 1 Rb at 3.36 Å. O7 has 1 Se at 1.73 Å and 1 Zn at 1.93 Å (Se–O–Zn 123°). O9 has 1 Se at 1.73 Å, 1 Zn at 1.99 Å (Se–O–Zn 126°) and 2 Rb at 2.90 and 3.36 Å. The shortest Zn–Zn distance is 3.82 Å and Rb–Zn 3.84 Å.", "DFT ends in this structure both from the starting structure and from a learned potential's guess.", "Formation energy: −1.303 eV per atom, from bcc Rb (space group Im-3m), hcp Zn (space group P6_3/mmc), trigonal Se (space group P3_121) and O₂ molecules.", "Magnetism: no moments survive from a start with parallel spins.", "Band gap (optB86b-vdW): 4.06 eV, indirect, from Γ to a point near k = (0.25, 0, −0.25). At their nearest, the two edges' k-points lie 0.15 Å⁻¹ apart. The least direct gap is 4.07 eV, at Γ. Here k is in the reciprocal axes of the conventional cell."]}, "run_times": {"this_calculation": ["The learned potential PET-MAD, first guess at the structure, which DFT may not use (84 atoms): 20 s on 4 vCPUs (Intel Xeon).", "VASP, optB86b-vdW single point, 3 runs (84 atoms): from 20 min (4 k-points, spin-polarised, light settings) to 25 min (18 k-points) on 32 vCPUs, summing to 69 min.", "The learned potential PET-OMat, finite-difference Hessian to precondition DFT's relaxation, 3 runs (84 atoms): 26 to 27 s each on 4 vCPUs (Intel Xeon), summing to 80 s.", "VASP, optB86b-vdW relaxation, 3 runs (84 atoms, 4 k-points): from 95 min (8 steps) to 2.8 h (14 steps) on 32 vCPUs (AMD EPYC), summing to 6.7 h.", "VASP, optB86b-vdW single point with band energies (84 atoms, 8 k-points, bands at 74 k-points): 4.1 h on 32 vCPUs (AMD EPYC).", "Together these used 383 vCPU-hours."]}}